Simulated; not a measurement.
{"series": "Monolayers of α-In₂Se₃'s type, with X–Al–S–Al–Se from the bottom", "what_changes": "the element X", "about": "These values are gathered from the members' own records, and the series may have further members that aren't given here. A pair of members is compared in the methods that have both. The methods disagree on it if two put it in opposite orders, each by more than any stated margin, and it's otherwise too close to tell if one is within that margin. Signs are counted likewise. A percentage is null where the mean size is within the margin. Agreement between methods doesn't show that they're right.", "quantities": [{"quantity": "the size of the polarisation, in pC/m", "methods_and_checks": ["Plane-wave PAW DFT in VASP, for free-standing layers with static nuclei, each in its method's own structure. Any values in HSE06 or the RPA are instead single points on the r²SCAN+rVV10 structures. Each layer's type of structure is assumed, and it may never have been made in that form. The cell is hexagonal, with 5 atoms. In the polar form the planes are stacked as AbBcA from the bottom, so that the lower metal is fourfold and the upper one sixfold, and reversal swaps those. The polar shift is the middle anion's height over the metals' mean. A metal counts as sixfold if its second distance to that anion is under 1.38 times its first, unless both metals' are over 1.3 times and they have slid over 0.3 of the lattice constant from the stacking AbCaB. The barrier is the top of the path over the polar form, with that form's lattice held. Polarisations, energies and gaps weren't checked against measurements. r²SCAN+rVV10's polar displacements are 21% off those measured in bulk crystals."], "members": [{"member": "Al₂SSe₂ (Se–Al–S–Al–Se from the bottom)", "r²SCAN+rVV10": 18.43, "r²SCAN": 18.27, "PBEsol": 17.17, "LDA": 17.44, "HSE06": 18.58}, {"member": "Al₂S₂Se (S–Al–S–Al–Se from the bottom)", "note": "Its two polarities differ, and r²SCAN+rVV10's barrier back is 158 meV. In LDA its energies are single points with 18×18 k-points, which is finer than in most cases.", "r²SCAN+rVV10": 19.27, "r²SCAN": 19.16, "PBEsol": 17.37, "LDA": 17.77, "HSE06": 19.39}], "agreement": {"margin": 0.1, "all methods": {"on_each_member's_sign": {"agree": 2, "disagree": 0}, "on_each_pair's_order": {"agree": 1, "disagree": 0}}, "r²SCAN against r²SCAN+rVV10": {"on_each_member's_sign": {"agree": 2, "disagree": 0}, "on_each_pair's_order": {"agree": 1, "disagree": 0}, "mean_difference": -0.135, "mean_absolute_difference_as_percent_of_the_mean_size": 0.7, "mean_absolute_difference_in_changes_between_members_as_percent_of_their_mean_size": 6.0}, "PBEsol against r²SCAN+rVV10": {"on_each_member's_sign": {"agree": 2, "disagree": 0}, "on_each_pair's_order": {"agree": 1, "disagree": 0}, "mean_difference": -1.58, "mean_absolute_difference_as_percent_of_the_mean_size": 8.4, "mean_absolute_difference_in_changes_between_members_as_percent_of_their_mean_size": 76.2}, "LDA against r²SCAN+rVV10": {"on_each_member's_sign": {"agree": 2, "disagree": 0}, "on_each_pair's_order": {"agree": 1, "disagree": 0}, "mean_difference": -1.24, "mean_absolute_difference_as_percent_of_the_mean_size": 6.6, "mean_absolute_difference_in_changes_between_members_as_percent_of_their_mean_size": 60.7}, "HSE06 against r²SCAN+rVV10": {"on_each_member's_sign": {"agree": 2, "disagree": 0}, "on_each_pair's_order": {"agree": 1, "disagree": 0}, "mean_difference": 0.135, "mean_absolute_difference_as_percent_of_the_mean_size": 0.7, "mean_absolute_difference_in_changes_between_members_as_percent_of_their_mean_size": 3.6}}}, {"quantity": "the barrier to uniform reversal with the lattice held, in meV per cell", "methods_and_checks": ["Plane-wave PAW DFT in VASP, for free-standing layers with static nuclei, each in its method's own structure. Any values in HSE06 or the RPA are instead single points on the r²SCAN+rVV10 structures. Each layer's type of structure is assumed, and it may never have been made in that form. The cell is hexagonal, with 5 atoms. In the polar form the planes are stacked as AbBcA from the bottom, so that the lower metal is fourfold and the upper one sixfold, and reversal swaps those. The polar shift is the middle anion's height over the metals' mean. A metal counts as sixfold if its second distance to that anion is under 1.38 times its first, unless both metals' are over 1.3 times and they have slid over 0.3 of the lattice constant from the stacking AbCaB. The barrier is the top of the path over the polar form, with that form's lattice held. Polarisations, energies and gaps weren't checked against measurements. r²SCAN+rVV10's polar displacements are 21% off those measured in bulk crystals."], "members": [{"member": "Al₂SSe₂ (Se–Al–S–Al–Se from the bottom)", "r²SCAN+rVV10": 217.88, "r²SCAN": 204.21, "PBEsol": 130.19, "LDA": 122.72, "HSE06": 213.02}, {"member": "Al₂S₂Se (S–Al–S–Al–Se from the bottom)", "note": "Its two polarities differ, and r²SCAN+rVV10's barrier back is 158 meV. In LDA its energies are single points with 18×18 k-points, which is finer than in most cases.", "r²SCAN+rVV10": 217.13, "r²SCAN": 241.48, "PBEsol": 128.85, "LDA": 127.56, "HSE06": 208.68}], "agreement": {"margin": 0.5, "all methods": {"on_each_member's_sign": {"agree": 2, "disagree": 0}, "on_each_pair's_order": {"agree": 0, "disagree": 1}}, "r²SCAN against r²SCAN+rVV10": {"on_each_member's_sign": {"agree": 2, "disagree": 0}, "on_each_pair's_order": {"agree": 0, "disagree": 1}, "mean_difference": 5.34, "mean_absolute_difference_as_percent_of_the_mean_size": 8.7, "mean_absolute_difference_in_changes_between_members_as_percent_of_their_mean_size": 5069.3}, "PBEsol against r²SCAN+rVV10": {"on_each_member's_sign": {"agree": 2, "disagree": 0}, "on_each_pair's_order": {"agree": 1, "disagree": 0}, "mean_difference": -88.0, "mean_absolute_difference_as_percent_of_the_mean_size": 40.5, "mean_absolute_difference_in_changes_between_members_as_percent_of_their_mean_size": 78.7}, "LDA against r²SCAN+rVV10": {"on_each_member's_sign": {"agree": 2, "disagree": 0}, "on_each_pair's_order": {"agree": 0, "disagree": 1}, "mean_difference": -92.4, "mean_absolute_difference_as_percent_of_the_mean_size": 42.5, "mean_absolute_difference_in_changes_between_members_as_percent_of_their_mean_size": 745.3}, "HSE06 against r²SCAN+rVV10": {"on_each_member's_sign": {"agree": 2, "disagree": 0}, "on_each_pair's_order": {"agree": 1, "disagree": 0}, "mean_difference": -6.65, "mean_absolute_difference_as_percent_of_the_mean_size": 3.1, "mean_absolute_difference_in_changes_between_members_as_percent_of_their_mean_size": 478.7}}}, {"quantity": "the energy with sixfold metals and the middle anion centred (AbCaB) over the polar form's, on that form's lattice, in meV per cell", "methods_and_checks": ["Plane-wave PAW DFT in VASP, for free-standing layers with static nuclei, each in its method's own structure. Any values in HSE06 or the RPA are instead single points on the r²SCAN+rVV10 structures. Each layer's type of structure is assumed, and it may never have been made in that form. The cell is hexagonal, with 5 atoms. In the polar form the planes are stacked as AbBcA from the bottom, so that the lower metal is fourfold and the upper one sixfold, and reversal swaps those. The polar shift is the middle anion's height over the metals' mean. A metal counts as sixfold if its second distance to that anion is under 1.38 times its first, unless both metals' are over 1.3 times and they have slid over 0.3 of the lattice constant from the stacking AbCaB. The barrier is the top of the path over the polar form, with that form's lattice held. Polarisations, energies and gaps weren't checked against measurements. r²SCAN+rVV10's polar displacements are 21% off those measured in bulk crystals."], "members": [{"member": "Al₂SSe₂ (Se–Al–S–Al–Se from the bottom)", "r²SCAN+rVV10": 458.91, "r²SCAN": 506.37, "PBEsol": 283.53, "LDA": 272.79, "HSE06": 467.1}, {"member": "Al₂S₂Se (S–Al–S–Al–Se from the bottom)", "note": "Its two polarities differ, and r²SCAN+rVV10's barrier back is 158 meV. In LDA its energies are single points with 18×18 k-points, which is finer than in most cases.", "r²SCAN+rVV10": 379.06, "r²SCAN": 422.68, "PBEsol": 208.21, "LDA": 198.52, "HSE06": 383.14}], "agreement": {"margin": 0.5, "all methods": {"on_each_member's_sign": {"agree": 2, "disagree": 0}, "on_each_pair's_order": {"agree": 1, "disagree": 0}}, "r²SCAN against r²SCAN+rVV10": {"on_each_member's_sign": {"agree": 2, "disagree": 0}, "on_each_pair's_order": {"agree": 1, "disagree": 0}, "mean_difference": 45.5, "mean_absolute_difference_as_percent_of_the_mean_size": 10.9, "mean_absolute_difference_in_changes_between_members_as_percent_of_their_mean_size": 4.8}, "PBEsol against r²SCAN+rVV10": {"on_each_member's_sign": {"agree": 2, "disagree": 0}, "on_each_pair's_order": {"agree": 1, "disagree": 0}, "mean_difference": -173.0, "mean_absolute_difference_as_percent_of_the_mean_size": 41.3, "mean_absolute_difference_in_changes_between_members_as_percent_of_their_mean_size": 5.7}, "LDA against r²SCAN+rVV10": {"on_each_member's_sign": {"agree": 2, "disagree": 0}, "on_each_pair's_order": {"agree": 1, "disagree": 0}, "mean_difference": -183.0, "mean_absolute_difference_as_percent_of_the_mean_size": 43.8, "mean_absolute_difference_in_changes_between_members_as_percent_of_their_mean_size": 7.0}, "HSE06 against r²SCAN+rVV10": {"on_each_member's_sign": {"agree": 2, "disagree": 0}, "on_each_pair's_order": {"agree": 1, "disagree": 0}, "mean_difference": 6.13, "mean_absolute_difference_as_percent_of_the_mean_size": 1.5, "mean_absolute_difference_in_changes_between_members_as_percent_of_their_mean_size": 5.1}}}, {"quantity": "the polar shift, in Å", "methods_and_checks": ["Plane-wave PAW DFT in VASP, for free-standing layers with static nuclei, each in its method's own structure. Any values in HSE06 or the RPA are instead single points on the r²SCAN+rVV10 structures. Each layer's type of structure is assumed, and it may never have been made in that form. The cell is hexagonal, with 5 atoms. In the polar form the planes are stacked as AbBcA from the bottom, so that the lower metal is fourfold and the upper one sixfold, and reversal swaps those. The polar shift is the middle anion's height over the metals' mean. A metal counts as sixfold if its second distance to that anion is under 1.38 times its first, unless both metals' are over 1.3 times and they have slid over 0.3 of the lattice constant from the stacking AbCaB. The barrier is the top of the path over the polar form, with that form's lattice held. Polarisations, energies and gaps weren't checked against measurements. r²SCAN+rVV10's polar displacements are 21% off those measured in bulk crystals."], "members": [{"member": "Al₂SSe₂ (Se–Al–S–Al–Se from the bottom)", "r²SCAN+rVV10": 0.341, "r²SCAN": 0.341, "PBEsol": 0.361, "LDA": 0.361}, {"member": "Al₂S₂Se (S–Al–S–Al–Se from the bottom)", "note": "Its two polarities differ, and r²SCAN+rVV10's barrier back is 158 meV. In LDA its energies are single points with 18×18 k-points, which is finer than in most cases.", "r²SCAN+rVV10": 0.336, "r²SCAN": 0.335, "PBEsol": 0.353, "LDA": 0.353}], "agreement": {"margin": 0.01, "all methods": {"on_each_member's_sign": {"agree": 2, "disagree": 0}, "on_each_pair's_order": {"agree": 0, "disagree": 0, "too_close_to_tell": 1}}, "r²SCAN against r²SCAN+rVV10": {"on_each_member's_sign": {"agree": 2, "disagree": 0}, "on_each_pair's_order": {"agree": 0, "disagree": 0, "too_close_to_tell": 1}, "mean_difference": -0.0005, "mean_absolute_difference_as_percent_of_the_mean_size": 0.1, "mean_absolute_difference_in_changes_between_members_as_percent_of_their_mean_size": null}, "PBEsol against r²SCAN+rVV10": {"on_each_member's_sign": {"agree": 2, "disagree": 0}, "on_each_pair's_order": {"agree": 0, "disagree": 0, "too_close_to_tell": 1}, "mean_difference": 0.0185, "mean_absolute_difference_as_percent_of_the_mean_size": 5.5, "mean_absolute_difference_in_changes_between_members_as_percent_of_their_mean_size": null}, "LDA against r²SCAN+rVV10": {"on_each_member's_sign": {"agree": 2, "disagree": 0}, "on_each_pair's_order": {"agree": 0, "disagree": 0, "too_close_to_tell": 1}, "mean_difference": 0.0185, "mean_absolute_difference_as_percent_of_the_mean_size": 5.5, "mean_absolute_difference_in_changes_between_members_as_percent_of_their_mean_size": null}}}, {"quantity": "the gap, in eV", "methods_and_checks": ["Plane-wave PAW DFT in VASP, for free-standing layers with static nuclei, each in its method's own structure. Any values in HSE06 or the RPA are instead single points on the r²SCAN+rVV10 structures. Each layer's type of structure is assumed, and it may never have been made in that form. The cell is hexagonal, with 5 atoms. In the polar form the planes are stacked as AbBcA from the bottom, so that the lower metal is fourfold and the upper one sixfold, and reversal swaps those. The polar shift is the middle anion's height over the metals' mean. A metal counts as sixfold if its second distance to that anion is under 1.38 times its first, unless both metals' are over 1.3 times and they have slid over 0.3 of the lattice constant from the stacking AbCaB. The barrier is the top of the path over the polar form, with that form's lattice held. Polarisations, energies and gaps weren't checked against measurements. r²SCAN+rVV10's polar displacements are 21% off those measured in bulk crystals."], "members": [{"member": "Al₂SSe₂ (Se–Al–S–Al–Se from the bottom)", "r²SCAN+rVV10": 2.048, "r²SCAN": 2.113, "PBEsol": 1.547, "PBEsol with spin–orbit coupling": 1.42, "LDA": 1.492, "HSE06": 2.431}, {"member": "Al₂S₂Se (S–Al–S–Al–Se from the bottom)", "note": "Its two polarities differ, and r²SCAN+rVV10's barrier back is 158 meV. In LDA its energies are single points with 18×18 k-points, which is finer than in most cases.", "r²SCAN+rVV10": 1.495, "r²SCAN": 1.557, "PBEsol": 1.02, "PBEsol with spin–orbit coupling": 0.891, "LDA": 0.942, "HSE06": 1.91}], "agreement": {"margin": 0.02, "all methods": {"on_each_member's_sign": {"agree": 2, "disagree": 0}, "on_each_pair's_order": {"agree": 1, "disagree": 0}}, "r²SCAN against r²SCAN+rVV10": {"on_each_member's_sign": {"agree": 2, "disagree": 0}, "on_each_pair's_order": {"agree": 1, "disagree": 0}, "mean_difference": 0.0635, "mean_absolute_difference_as_percent_of_the_mean_size": 3.6, "mean_absolute_difference_in_changes_between_members_as_percent_of_their_mean_size": 0.5}, "PBEsol against r²SCAN+rVV10": {"on_each_member's_sign": {"agree": 2, "disagree": 0}, "on_each_pair's_order": {"agree": 1, "disagree": 0}, "mean_difference": -0.488, "mean_absolute_difference_as_percent_of_the_mean_size": 27.5, "mean_absolute_difference_in_changes_between_members_as_percent_of_their_mean_size": 4.7}, "PBEsol with spin–orbit coupling against r²SCAN+rVV10": {"on_each_member's_sign": {"agree": 2, "disagree": 0}, "on_each_pair's_order": {"agree": 1, "disagree": 0}, "mean_difference": -0.616, "mean_absolute_difference_as_percent_of_the_mean_size": 34.8, "mean_absolute_difference_in_changes_between_members_as_percent_of_their_mean_size": 4.3}, "LDA against r²SCAN+rVV10": {"on_each_member's_sign": {"agree": 2, "disagree": 0}, "on_each_pair's_order": {"agree": 1, "disagree": 0}, "mean_difference": -0.555, "mean_absolute_difference_as_percent_of_the_mean_size": 31.3, "mean_absolute_difference_in_changes_between_members_as_percent_of_their_mean_size": 0.5}, "HSE06 against r²SCAN+rVV10": {"on_each_member's_sign": {"agree": 2, "disagree": 0}, "on_each_pair's_order": {"agree": 1, "disagree": 0}, "mean_difference": 0.399, "mean_absolute_difference_as_percent_of_the_mean_size": 22.5, "mean_absolute_difference_in_changes_between_members_as_percent_of_their_mean_size": 5.8}}}]}